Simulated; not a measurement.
{"formula": "C7H9N3O", "space_group": "P2_1/c", "property": "relaxed structure and formation energy", "method": {"name": "r²SCAN+rVV10", "program": "dft", "known_error": "On molecular and organic crystals with hydrogen in our tests, none with a Hubbard U, it put 14 formation energies 0.1 eV per atom below their measured enthalpies, and made volumes 5% too small, on average. Its competing phases and elements may have used any of our builds. Put on one zero, their energies agreed within 0.13 meV per atom in nine of ten, but about one magnetic run in fifty ended in another state."}, "notes": ["The hull is built from a list of measured and predicted phases of these elements, in the same method. Most of those were relaxed by a learned potential and then loosely by DFT, which in a few left the potential's cell as it was.", "The formation energy leaves out zero-point energy, which matters with so much hydrogen, and in our tests those of compounds rich in N–H bonds lay 0.06 to 0.19 eV per atom below their measured enthalpies.", "The cohesive energy is relative to free atoms, and not to free molecules.", "An organic compound can lie far above the hull and still keep, since its bonds change only over high barriers.", "The groups are judged by their atoms' distances, and leave out bonds to metals.", "A label such as C1 counts that element's sites, in the structure's order.", "The formation energy is relative to graphite, H₂ molecules, O₂ molecules and N₂ molecules.", "Our list of phases has no other structure of this formula, so none was compared.", "In a crystal of molecules, the gap in r²SCAN+rVV10 was typically 35 to 45% narrower than by G₀W₀ in our tests."], "caution": "Some of these results are doubtful; see the notes after them.", "values": {"formation_energy_eV_per_atom": -0.167, "energy_above_hull_meV_per_atom": 180, "cohesive_energy_eV_per_atom": 4.78, "band_gap_eV": 2.98, "gap_is_direct": false, "least_direct_gap_eV": 3.15, "density_g_per_cm3": 1.45, "volume_Å3_per_atom": 8.64, "magnetic_order": "none", "covalent_groups_of_non_metals_per_formula_unit": {"C7H9N3O": 1}, "dimensions_of_bonding": 0, "is_polar": false, "nearest_neighbours_Å": {"H–N": 1.01, "C–H": 1.08, "C–O": 1.25, "C–N": 1.35, "C–C": 1.38}, "neighbours": {"C1": "1 O at 1.25 Å, 1 N at 1.35 Å and 1 C at 1.47 Å", "C2, C3, C6 and C7": "1 H at 1.08 Å and 2 C at 1.38 to 1.41 Å (C–C–C 121°)", "C4": "3 C (2 at 1.40 and 1 at 1.47 Å)", "C5": "1 N at 1.35 Å and 2 C at 1.41 Å", "H1, H2, H7 and H9": "1 C at 1.08 Å", "H3": "1 N at 1.02 Å", "H4": "1 N at 1.02 Å, facing 1 N at 2.01 Å (N–H···N 152°)", "H5 and H8": "1 N at 1.01 to 1.02 Å, facing 1 O at 1.91 to 1.94 Å (N–H···O 154 to 176°)", "H6": "1 N at 1.02 Å, facing 1 N at 2.30 Å (N–H···N 154°)", "O": "1 C at 1.25 Å", "N1": "1 H at 1.02 Å, 1 C at 1.35 Å and 1 N at 1.41 Å (C–N–N 122°)", "N2": "2 H at 1.02 Å (106° apart) and 1 N at 1.41 Å", "N3": "2 H at 1.01 and 1.02 Å (119° apart) and 1 C at 1.35 Å"}, "lowest_mixture_of_other_formulas": [{"formula": "NH3", "space_group": "P2_13", "share_of_atoms": 0.4, "formation_energy_eV_per_atom": -0.365, "structure_is_from": "the Materials Project"}, {"formula": "C", "share_of_atoms": 0.325}, {"formula": "NH4CH2O2N", "space_group": "Ibam", "share_of_atoms": 0.275, "formation_energy_eV_per_atom": -0.731, "structure_is_from": "the Materials Project"}], "energy_above_that_mixture_meV_per_atom": 180}, "structure": {"cell": {"a": 5.051, "b": 14.101, "c": 10.047, "beta": 105.04}, "sites": [["C", "4e", 0.0112, 0.0476, 0.1905], ["C", "4e", 0.0293, 0.6926, 0.4614], ["C", "4e", 0.0751, 0.2228, 0.5055], ["C", "4e", 0.1204, 0.1357, 0.1469], ["C", "4e", 0.3361, 0.191, 0.5804], ["C", "4e", 0.3822, 0.1665, 0.2189], ["C", "4e", 0.4895, 0.2508, 0.1867], ["H", "4e", 0.0448, 0.678, 0.0758], ["H", "4e", 0.2342, 0.6724, 0.5189], ["H", "4e", 0.2521, 0.1288, 0.8715], ["H", "4e", 0.3091, 0.541, 0.4883], ["H", "4e", 0.3234, 0.069, 0.4687], ["H", "4e", 0.3373, 0.061, 0.7572], ["H", "4e", 0.3063, 0.7267, 0.7578], ["H", "4e", 0.3786, 0.5834, 0.8972], ["H", "4e", 0.5016, 0.1225, 0.3013], ["O", "4e", 0.1119, 0.0096, 0.3046], ["N", "4e", 0.2087, 0.509, 0.3984], ["N", "4e", 0.3518, 0.0675, 0.8601], ["N", "4e", 0.4302, 0.1052, 0.5532]], "relaxed_in": "r²SCAN+rVV10", "before_relaxation": {"source": "a measured one from the Crystallography Open Database", "space_group": "P2_1/c", "cell": {"a": 5.416, "b": 13.971, "c": 9.958, "beta": 103.63}, "sites": [["C", "4e", 0.0095, 0.0454, 0.1849], ["C", "4e", 0.041, 0.697, 0.4595], ["C", "4e", 0.0594, 0.218, 0.5092], ["C", "4e", 0.1082, 0.1365, 0.1438], ["C", "4e", 0.3123, 0.1901, 0.5803], ["C", "4e", 0.3624, 0.1637, 0.2126], ["C", "4e", 0.4627, 0.2485, 0.1817], ["H", "4e", 0.048, 0.6752, 0.0594], ["H", "4e", 0.219, 0.6793, 0.5115], ["H", "4e", 0.242, 0.1232, 0.8755], ["H", "4e", 0.314, 0.5424, 0.4742], ["H", "4e", 0.316, 0.0711, 0.483], ["H", "4e", 0.326, 0.066, 0.779], ["H", "4e", 0.363, 0.7352, 0.7694], ["H", "4e", 0.435, 0.5878, 0.9], ["H", "4e", 0.47, 0.1224, 0.2848], ["O", "4e", 0.1257, 0.0017, 0.2917], ["N", "4e", 0.2145, 0.5126, 0.3988], ["N", "4e", 0.3376, 0.0698, 0.8662], ["N", "4e", 0.405, 0.1033, 0.5548]]}}, "measured": ["Measured at 173 K: a = 5.416 Å, b = 13.971 Å, c = 9.958 Å and β = 103.63° (Centore et al., CrystEngComm, 2010; COD 7211566). The relaxed volume is 5.6% smaller. In the measured cell, the relaxed fractional coordinates put every atom but H within 0.20 Å of its measured place, and every H within 0.33 Å. A measured place of H is often rough, above all where it was found with X-rays, which hardly see H and put it too near the atom that it is bonded to."], "notes_on_the_results": {"notes": ["DFT reaches this structure both by itself and after a learned potential has taken the relaxation's first steps. No distortion of lower symmetry was looked for, except any that an order of spins or orbitals brings, so the crystal may be unstable against one.", "Its volume ends 6% smaller and its cell's a ends 7% shorter than in the measured structure from which it began. The calculation leaves out thermal and zero-point expansion.", "The strongest bonds, judged by their lengths, form separate C₇H₉ON₃ groups, and the shortest contact between those is H–O at 1.91 Å. Between atoms other than H it is O–N at 2.88 Å.", "No moments survive from a start with parallel spins.", "The band gap is indirect, from a point near k = (0.5, 0.42, 0) to Γ. The least direct gap lies at Γ. Here k is in the reciprocal axes of the conventional cell."]}, "run_times": {"relaxation_and_ground_state": ["The learned potential PET-MAD, first guess at the structure, which DFT may not use (80 atoms): 34 s on 4 vCPUs (Intel Xeon).", "r²SCAN+rVV10 single point, 2 runs (80 atoms, 20 k-points, spin-polarised): 10 s each on 16 vCPUs (AMD EPYC).", "r²SCAN+rVV10 relaxation, 5 runs (80 atoms): from 12 s (16 k-points, 2 steps) to 2.8 min (20 k-points, 27 steps) on 16 vCPUs, summing to 4.2 min.", "r²SCAN+rVV10 single point with band energies, 3 runs (80 atoms, 16 k-points): from 15 s (bands at 9 k-points) to 58 s (bands at 57 k-points) on 16 vCPUs (Intel Xeon), summing to 99 s.", "Together these used 1.7 vCPU-hours."]}}